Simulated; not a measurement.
{"formula": "Ti2RuS4", "space_group": "C2/m", "property": "electric field gradients and quadrupole couplings", "method": {"name": "r²SCAN", "program": "dft", "known_error": "In our tests on 74 crystals, 83 quadrupole couplings of various elements lay typically 10% from the measured ones, and within 25% four times in five, though small ones can be far off."}, "notes": ["The gradients are for atoms at rest. Vzz is the tensor's principal value of largest size. A coupling is the size of eQVzz/h, for the isotope's tabulated quadrupole moment Q (Stone, IAEA, INDC(NDS)-0833, 2021). A site's number counts its element's sites in the structure's order."], "caution": "Some of these results are doubtful; see the notes after them.", "structure": {"cell": {"a": 12.64, "b": 3.449, "c": 5.873, "beta": 117.05}, "sites": [["Ti", "4i", 0.2565, 0, 0.2684], ["Ru", "2a", 0, 0, 0], ["S", "4i", 0.1173, 0, 0.4519], ["S", "4i", 0.3764, 0, 0.0382]], "relaxed_in": "r²SCAN", "starting_structure": "a calculated one from the Open Quantum Materials Database"}, "values": {"sites": {"Ti": {"Vzz_1e21_V_per_m2": -2.39, "asymmetry": 0.08, "Vzz_axis": "at 58° to its shortest bond (to S)", "isotope": "49Ti", "quadrupole_coupling_size_MHz": 14.3, "highest_NQR_line_MHz": 3.06}, "Ru": {"Vzz_1e21_V_per_m2": 4.31, "asymmetry": 0.39, "isotope": "101Ru", "quadrupole_coupling_size_MHz": 48.0, "highest_NQR_line_MHz": 14.0}, "S1": {"Vzz_1e21_V_per_m2": 3.48, "asymmetry": 0.35, "isotope": "33S", "quadrupole_coupling_size_MHz": 5.84, "highest_NQR_line_MHz": 2.98}, "S2": {"Vzz_1e21_V_per_m2": -4.64, "asymmetry": 0.06, "isotope": "33S", "quadrupole_coupling_size_MHz": 7.79, "highest_NQR_line_MHz": 3.9}}}, "ground_state": {"method": "r²SCAN", "program": "dft", "energy_above_hull_meV_per_atom": 38, "magnetic_order": "none"}, "notes_on_the_results": {"notes": ["At Ru, S1 and S2, a coarser mesh of k-points may change the gradient by up to a quarter, or by 0.04 × 10²¹ V/m² where it is small."]}, "run_times": {"this_property": ["r²SCAN single point with electric field gradients, 2 runs (7 atoms): 11 s (1,728 k-points) and 23 s (3,645 k-points) on 16 vCPUs (AMD EPYC)."]}}